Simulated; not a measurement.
{"property": "how strain changes a hop's barrier", "host": "orthorhombic Si2N2O", "formula": "Si2N2O", "defect": "an interstitial Sb", "symbol": "Sb_i", "method": "Plane-wave PAW DFT, in a supercell of 160 sites with one k-point away from Γ, Gaussian smearing of 0.01 eV and no symmetry, at 0 K and without vibrations, dispersion or spin–orbit coupling. The starts are the lowest form and the highest saddle of the lowest path for long-range travel that a search with elastic bands had found in r²SCAN, without strain and with an older build. r²SCAN relaxed the atoms to 0.005 eV/Å without strain, and to 0.01 at each strain of the series. The saddle, to twice those forces, came from a minimum-mode search that tested its curvature and order once but not its ends, and was mostly followed by relaxations across that mode and our own Newton steps along it. HSE06, PBEsol and DD-r²SCAN each moved the atoms again, without strain. Each method has its own lattice and elastic constants, and its cutoff's middle is 570 eV in r²SCAN, 510 eV in HSE06, 510 eV in PBEsol and 570 eV in DD-r²SCAN. DD-r²SCAN is a dielectric-dependent global hybrid on r²SCAN, whose 31.1% of exact exchange is the inverse of r²SCAN's optical permittivity. Each relaxed cell was searched for lower electronic states. A strained one starts from the unstrained structure and magnetic order, so another form may come lower under strain. Dipoles come from the stress less the perfect supercell's, averaged over the defect's own symmetry. Charged formation energies have Kumagai and Oba's correction, with r²SCAN's static permittivity and its slope in the strain. Their dipoles take the band edge's own slope, in place of the program's estimated offset. A barrier is a plain difference of energies.", "known_error": "This kind missed its check against measurements. The main methods missed five measured migration volumes, all small, by 93% of their mean size on average. Only one was in a host with a gap, germanium, where r²SCAN has the right sign but over twice the size. No saddle's anisotropy was checked. A migration volume can depend on the supercell's size, mostly in oxides and Ge. In r²SCAN a larger supercell changed 13 of 77 migration volumes by over 10% and 0.5 Å³, with a median of 19% among those. Ten of them were among the 32 in oxides, and two among the five in Ge.", "definitions": "Strain and stress are positive in tension. The conventional cell's a lies along x and its b in the plane of x and y, and tensors are listed as xx, yy, zz, yz, xz and xy. The elastic dipole is minus the formation energy's slope in the strain, with the atoms' chemical potentials fixed. The relaxation volume is that energy's slope in the pressure, where 1 Å³ is 6.24 meV/GPa. It's the crystal's change of volume at a fixed number of sites. An atom's listed neighbours are only its nearest, and may leave out bonds that are over about a tenth longer. A charged defect's values depend on where its electrons go, and have the Fermi level tied to the valence band's top unless they name the conduction band. Where a strain splits either edge, dipoles and slopes take its mean. The barrier is the saddle's energy over the lowest form's, which needn't lie beside it, and leaves out the defect's formation. The migration dipole is the saddle's less the mean over the lowest form's orientations, and a positive migration volume means that pressure raises the barrier. Under biaxial strain the crystal is a film on the named plane with a free face, and under uniaxial stress a bar along the named direction with free sides, both by linear elasticity.", "notes": ["Another saddle on the path lay within 0.15 eV of this one, and could become the highest under strain.", "This charge needn't be the stable one at a given Fermi level.", "Without strain, one such path runs only along one line, or any equivalent one, and the search found none as low that spreads further.", "At a biaxial strain of -2% in r²SCAN, the lowest form may have changed its form, as an atom moved 0.36 Å and its energy is 18 meV lower than the stresses account for.", "PBEsol has no value for the saddle, since an atom moved 0.48 Å from r²SCAN's structure.", "At a biaxial strain of -2% in r²SCAN, the saddle may have changed its form, as an atom moved 0.48 Å.", "At a biaxial strain of -1% in r²SCAN, the saddle may have changed its form, as an atom moved 0.49 Å and its energy is 37 meV lower than the stresses account for."], "host_crystal": {"space_group": "Cmc2_1", "a_b_c_Å": {"r²SCAN": [8.885, 5.501, 4.856], "HSE06": [8.887, 5.506, 4.857], "PBEsol": [8.92, 5.517, 4.864], "DD-r²SCAN": [8.832, 5.474, 4.829]}, "volume_per_atom_Å3": {"r²SCAN": 11.87, "HSE06": 11.88, "PBEsol": 11.97, "DD-r²SCAN": 11.67}, "bulk_modulus_GPa": {"r²SCAN": 134, "HSE06": 143, "PBEsol": 123, "DD-r²SCAN": 147}, "elastic_constants_in_r²SCAN_GPa": {"C11": 322, "C12": 78, "C13": 51, "C22": 245, "C23": 31, "C33": 338, "C44": 144, "C55": 64, "C66": 79}, "band_gap_eV": {"r²SCAN": 5.63, "HSE06": 6.59, "PBEsol": 4.95, "DD-r²SCAN": 8.2}, "gap_under_pressure_meV_per_GPa": {"r²SCAN": 66.4, "HSE06": 57.8, "PBEsol": 64.8, "DD-r²SCAN": 63.2}}, "lowest_form": {"charge": -1, "net_spin_μB": 0, "structure_in_r²SCAN": {"point_group_within_0.1_Å": "1", "in_words": "One Sb lies between the sites, with 1 O at 1.97 Å and 2 Si at 2.42 to 2.44 Å. One O lies between the sites, with 1 Si at 1.76 Å and 1 Sb at 1.97 Å. One O has 2 Si at 1.61 to 1.65 Å, and lies 0.53 Å from a site of O, which in the perfect crystal has 2 neighbours at a mean 1.62 Å. A site of O, which in the perfect crystal has 2 neighbours at a mean 1.62 Å, is empty, with 2 Si at 1.88 to 1.99 Å from its middle. The host's other largest moves are N by 0.51 Å, N by 0.41 Å, Si by 0.40 Å and Si by 0.38 Å.", "nearest_atoms_Å": ["O 0.47 0.03 -0.62", "O -0.26 2.00 -1.65", "Sb -0.07 -0.40 1.23", "Si -1.79 1.94 -1.20", "Si 1.23 1.56 -1.06", "Si -1.99 -1.91 1.25", "Si 1.80 -1.93 1.32", "N 2.86 -0.77 0.58", "N -3.06 -0.73 0.53"]}, "Bader_charges_and_volumes_in_r²SCAN": "Sb +0.50 e and 24.0 Å³; O -1.44 e and 13.9 Å³; O -1.69 e and 14.6 Å³; the perfect host's N -2.41 e and 17.5 Å³; the perfect host's O -1.70 e and 17.9 Å³; the perfect host's Si +3.26 e and 3.0 Å³", "elastic_dipole_eV": {"r²SCAN": [35.9, 11.6, 13.4, -1.9, 3.2, -4.7], "HSE06": [34.5, 9.3, 12.3, -1.9, 3.2, -4.7], "PBEsol": [28.4, 9.1, 13.2, -1.4, 3.3, -3.4], "DD-r²SCAN": [37.4, 11.0, 13.1, -2.0, 3.4, -5.0]}, "relaxation_volume_Å3": {"r²SCAN": 22.2, "HSE06": 18.7, "PBEsol": 20.2, "DD-r²SCAN": 20.1}, "relaxation_volume_with_the_Fermi_level_at_the_conduction_band_Å3": {"r²SCAN": 11.6, "HSE06": 9.5, "PBEsol": 9.8, "DD-r²SCAN": 9.9}}, "saddle": {"charge": -1, "net_spin_μB": 0, "structure_in_r²SCAN": {"point_group_within_0.1_Å": "1", "in_words": "One Sb lies between the sites, with 1 O at 2.04 Å and 1 Si at 2.37 Å. One O lies between the sites, with 1 Si at 1.57 Å and 1 Sb at 2.04 Å. A site of O, which in the perfect crystal has 2 neighbours at a mean 1.62 Å, is empty, with 1 Si at 1.87 Å and 1 Si at 2.08 Å from its middle. The host's other largest moves are N by 0.64 Å, N by 0.56 Å, Si by 0.46 Å and Si by 0.33 Å.", "nearest_atoms_Å": ["O 0.35 -0.56 0.66", "Sb -0.23 0.90 -0.64", "Si 1.88 -0.80 0.36", "Si -1.97 -0.52 0.14", "N 2.34 -1.01 2.00", "N -3.26 0.54 -0.52"]}, "Bader_charges_and_volumes_in_r²SCAN": "Sb +0.06 e and 28.1 Å³; O -1.53 e and 14.0 Å³", "elastic_dipole_eV": {"r²SCAN": [38.9, 22.5, 19.1, -4.2, 6.5, -6.4], "HSE06": [37.1, 20.2, 17.9, -4.1, 6.4, -6.4], "DD-r²SCAN": [40.8, 22.7, 19.5, -4.5, 6.8, -6.7]}, "relaxation_volume_Å3": {"r²SCAN": 30.9, "HSE06": 26.6, "DD-r²SCAN": 28.7}, "relaxation_volume_with_the_Fermi_level_at_the_conduction_band_Å3": {"r²SCAN": 20.2, "HSE06": 17.3, "DD-r²SCAN": 18.6}}, "hop": {"largest_moves_between_its_ends": "O by (0.4, 1.3, 0.8) Å and Sb by (0.1, -0.9, -0.9) Å", "barrier_eV": {"r²SCAN": 0.84, "HSE06": 0.76, "DD-r²SCAN": 0.78}, "migration_dipole_eV": {"r²SCAN": [2.9, 10.9, 5.8, -4.2, 6.5, -6.4], "HSE06": [2.6, 10.9, 5.6, -4.1, 6.4, -6.4], "DD-r²SCAN": [3.4, 11.7, 6.4, -4.5, 6.8, -6.7]}, "migration_volume_Å3": {"r²SCAN": 8.6, "HSE06": 7.8, "DD-r²SCAN": 8.6}, "slopes_of_the_barrier": {"meV_per_%_of_biaxial_strain": {"(0 0 1)": {"r²SCAN": -124, "HSE06": -119, "DD-r²SCAN": -134}}, "meV_per_%_of_strain_under_uniaxial_stress": {"[1 0 0]": {"r²SCAN": 11, "HSE06": 18, "DD-r²SCAN": 13}}}, "classical_rates_with_an_assumed_prefactor_of_1e13_per_s": {"at_400_°C": {"log10_of_hops_per_s": {"r²SCAN": 6.7, "HSE06": 7.3, "DD-r²SCAN": 7.1}, "factor_at_1_GPa_of_pressure": {"r²SCAN": 0.4, "HSE06": 0.43, "DD-r²SCAN": 0.4}, "range_of_the_methods_in_decades": 0.6}}}, "agreement_of_the_methods": "Each of the defect's volumes and slopes has 3 to 4 methods. Of the 7 that aren't close to zero, they agree on every sign, and their range is a median 14% of the largest size.", "series_in_r²SCAN": {"hydrostatic_pressure": {"volume_change_%": [-1.5, 0.0, 1.5], "pressure_GPa": [1.95, 0.0, -2.08], "lowest_form": {"mean_distance_from_Sb_to_its_1_nearest_O_Å": [1.964, 1.969, 1.974]}, "saddle": {"mean_distance_from_Sb_to_its_1_nearest_O_Å": [2.057, 2.044, 2.036]}, "barrier_eV": [0.95, 0.84, 0.737]}, "biaxial_strain_on_(0 0 1)": {"strain_%": [-2.0, -1.0, 0.0, 1.0, 2.0], "stress_GPa": [-6.44, -3.37, 0.0, 3.68, 7.53], "volume_change_per_unit_strain": 1.76, "lowest_form": {"mean_distance_from_Sb_to_its_1_nearest_O_Å": [2.015, 1.968, 1.969, 1.971, 1.973]}, "saddle": {"mean_distance_from_Sb_to_its_1_nearest_O_Å": [2.237, 2.237, 2.044, 2.033, 2.025]}, "barrier_eV": [0.969, 0.884, 0.84, 0.73, 0.648]}, "uniaxial_stress_along_[1 0 0]": {"strain_%": [-1.0, 0.0, 1.0], "stress_GPa": [-2.91, 0.0, 2.94], "volume_change_per_unit_strain": 0.57, "lowest_form": {"mean_distance_from_Sb_to_its_1_nearest_O_Å": [1.969, 1.969, 1.97]}, "saddle": {"mean_distance_from_Sb_to_its_1_nearest_O_Å": [2.057, 2.044, 2.035]}, "barrier_eV": [0.829, 0.84, 0.851]}}, "run_times": ["r²SCAN relaxation and search for lower states of the perfect supercell, in the DFT code (160 atoms): 101 s on 8 vCPUs (AMD EPYC).", "r²SCAN relaxation and search for lower states, in the DFT code, 2 runs (161 atoms): 178 to 207 s each on 8 vCPUs (AMD EPYC 9755).", "r²SCAN relaxations and searches for lower states under strain of the perfect supercell, in the DFT code, 3 runs (160 atoms): 156 to 574 s each on 8 vCPUs (AMD EPYC).", "r²SCAN relaxations and searches for lower states under strain, in the DFT code (161 atoms): 1,463 s on 8 vCPUs (AMD EPYC 9755).", "r²SCAN saddle search and search for lower states, in the DFT code (161 atoms): 974 s on 8 vCPUs (AMD EPYC 9755).", "r²SCAN saddle searches and searches for lower states under strain, in the DFT code (161 atoms): 2,975 s on 8 vCPUs (AMD EPYC 9755).", "HSE06 relaxation and search for lower states of the perfect supercell, in the DFT code (160 atoms): 24 s on one H200.", "HSE06 relaxation and search for lower states, in the DFT code (161 atoms): 26 s on one H100.", "HSE06 saddle search and search for lower states, in the DFT code (161 atoms): 26 s on one H100.", "PBEsol relaxation and search for lower states of the perfect supercell, in the DFT code (160 atoms): 53 s on 8 vCPUs (AMD EPYC).", "PBEsol relaxation and search for lower states, in the DFT code (161 atoms): 131 s on 8 vCPUs (AMD EPYC 9755).", "PBEsol saddle search and search for lower states, in the DFT code (161 atoms): 482 s on 8 vCPUs (AMD EPYC 9755).", "DD-r²SCAN relaxation and search for lower states of the perfect supercell, in the DFT code (160 atoms): 47 s on one H200.", "DD-r²SCAN relaxation and search for lower states, in the DFT code (161 atoms): 39 s on one H100.", "DD-r²SCAN saddle search and search for lower states, in the DFT code (161 atoms): 44 s on one H100."]}